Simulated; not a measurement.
{"formula": "ZrTe5", "space_group": "Cm", "property": "a calculation that gave no result", "of": {"calculation": "band gap's change with temperature"}, "method": {"name": "the non-adiabatic theory of Allen, Heine and Cardona, with r²SCAN's electrons and harmonic phonons from displaced atoms in a supercell", "program": "VASP 6.6.1, and our DFT code for the ground state and the response to a field"}, "notes": ["The remaining notes are on the crystal's structure and ground state.", "With spin–orbit coupling a gap in r²SCAN+rVV10 is usually too narrow, so it needn't be nearer the real one than the gap without."], "caution": "Some of these results are doubtful; see the notes after them.", "structure": {"cell": {"a": 13.897, "b": 3.998, "c": 8.904, "beta": 127.44}, "sites": [["Zr", "2a", 0, 0, 0], ["Te", "2a", 0.0572, 0, 0.7295], ["Te", "2a", 0.3664, 0, 0.681], ["Te", "2a", 0.5167, 0, 0.2618], ["Te", "2a", 0.6951, 0, 0.191], ["Te", "2a", 0.7523, 0, 0.9094]], "relaxed_in": "r²SCAN+rVV10", "starting_structure": "a calculated one from the Alexandria database"}, "ground_state": {"method": "r²SCAN+rVV10", "program": "our DFT code", "energy_above_hull_meV_per_atom": 41, "magnetic_order": "none"}, "notes_on_the_results": {"notes": ["In r²SCAN it has an imaginary phonon, of 2i meV, away from Γ, so there are no harmonic vibrations to average over. So soft a mode depends on the functional and the meshes, and needn't mean that the crystal distorts. That phonon's wave vector is (1, 0, 0), in the reciprocal axes of the cell that is given.", "The vibrations are calculated without rVV10, in the cell that was relaxed with it, so this may come from the calculation and not from the crystal.", "The gap is narrower than any on which the supercell's one wave vector has been tested, so that may screen the vibrations wrongly.", "The remaining notes are on the crystal's structure and ground state.", "The crystal lies 41 meV per atom above another structure of this formula, one from the Materials Project in space group Cmcm.", "In r²SCAN+rVV10, a gap as narrow as this crystal's is often half the real one, or less."]}, "run_times": {"this_calculation": ["Our DFT code, r²SCAN single point (6 atoms, 225 k-points): 12 s on 4 vCPUs (AMD EPYC).", "Our DFT code, r²SCAN DFPT permittivity and Born charges with their ground state (6 atoms, 225 k-points, 450-point k-mesh for the density and further k-points of its own for the field's response): 77 s on 16 vCPUs (AMD EPYC).", "The learned potential PET-OMAD, relaxation, and quasi-harmonic phonons in supercells (6-atom unit cell): 85 s on 4 vCPUs (AMD EPYC).", "The learned potential PET-MAD, relaxation, and quasi-harmonic phonons in supercells (6-atom unit cell): 1.9 min on 4 vCPUs (AMD EPYC)."]}}